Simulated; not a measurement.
{"material": "ScPd₃ on diamond(001)", "family": "contacts to diamond", "design": {"semiconductor": "diamond", "face": "(001)", "contact": "ScPd3", "termination": null}, "name": "ScPd₃ on diamond(001)", "semiconductor": "diamond", "semiconductor_face": "(001)", "contact": "ScPd3", "contact_structure": "relaxed from COD 1523568", "contact_space_group": "Pm-3m", "spin": "none, so any magnetic order is left out", "terminating_element": null, "segregated_element": null, "method": "Periodic cells of alternating semiconductor and contact, each with two interfaces and its own orientation of the contact, which takes the strain. The learned potential PET-MAD chose each cell's endings and arrangement. Our DFT code then relaxed all but the semiconductor's middle in r²SCAN (PAW, 480 eV). A barrier joins r²SCAN's Fermi level to the bulk's HSE06 band edges through the electrostatic potential in that middle, with spin–orbit coupling in the valence edge. It and the interface energy are means of the cell's two interfaces. The interface energy is against the bulk semiconductor and the strained contact, whose strain energy is the learned potential's, at the chemical potentials given, which are in the middle of any range that is left free, and against the pure element for any added atoms. That with no reservoir has each cell at the potentials that favour it least, of those that the two crystals allow. A relaxation has settled once its forces are under 0.12 eV/Å and the next step promises under 0.03 eV, or once they are under 0.35 eV/Å and two steps have gained under 0.03 eV.", "check_against_measurements": {"summary": "This method failed its comparison with measurements on such contacts. Against published hole barriers of 38 contacts on bare or terminated diamond, it was 0.62 eV off (root mean square), and 0.31 eV too high on average. The difference between two contacts or terminations was 0.66 eV off, which ties with the 0.67 eV of predicting none. Compounds and interface energies are unchecked. That comparison came before terminated faces were made to keep their order, and a rerun of most of those cases was no better. The calculated gap is 5.30 eV, against a measured 5.47 (as quoted by Baumann and Nemanich, Journal of Applied Physics 83, 2072, 1998). So these values are this method's, and aren't known to be a real contact's.", "properties": {}}, "notes": ["with one cell, the barrier is that of the arrangement found, and another search could give a different one", "every interface is clean and at 0 K; the search lets the outer 3 to 4 Å of each crystal mix, which for a reactive metal can take up most or all of the contact, as that may be only 11 Å thick", "the search is short and can miss the lowest arrangement, and the barriers have no image lowering or band bending", "the k-mesh is shifted to leave out the zone's centre, so states at a band's very edge aren't sampled; a negative barrier means that the Fermi level lies in the band, and its size is rough", "VASP supplied the band edges' small steps from the k-mesh to the true extrema, and the spin–orbit shift"], "electron_barrier_eV": 4.36, "hole_barrier_eV": 0.94, "hse06_band_gap_eV": 5.3, "interface_energy_J_per_m2": 4.26, "interface_energy_with_no_reservoir_J_per_m2": 4.85, "values_are": "means over the cells", "cells_without_a_result": 0, "barrier_standard_error_eV": 0.14, "barrier_standard_error_is": "from the 0.14 eV by which such a contact's cells usually scatter", "chemical_potentials_against_the_elements_eV": {"C": 0.0, "Sc": -1.77, "Pd": -0.59}, "cells": [{"contact_face": "(100)", "contact_strains_percent": [0.2, 0.2], "area_angstrom2": 31.7, "formula": "C105Pd20Sc8", "electron_barrier_eV": 4.36, "hole_barrier_eV": 0.94, "interface_energy_J_per_m2": 4.26, "k_mesh": [6, 6, 1], "largest_force_eV_per_angstrom": 0.329, "relaxation_settled": true, "thickest_mixed_layer_angstrom": 0.0, "contact_atoms": 28, "contact_atoms_over_3.6_angstrom_from_the_semiconductors": 20, "structure_from_the_learned_potential": {"lattice_angstrom": [[2.518, 5.035, 0.0], [-5.035, 2.518, 0.0], [-0.033, -2.717, 33.265]], "species": ["Pd", "Pd", "Pd", "Pd", "Sc", "Pd", "Pd", "Sc", "C", "C", "C", "C", "C", "C", "C", "C", "C", "C", "C", "C", "C", "C", "C", "C", "C", "C", "C", "C", "C", "C", "C", "C", "C", "C", "C", "C", "C", "C", "C", "C", "C", "C", "C", "C", "C", "C", "C", "C", "C", "C", "C", "C", "C", "C", "C", "C", "C", "C", "C", "C", "C", "C", "C", "C", "C", "C", "C", "C", "C", "C", "C", "C", "C", "C", "C", "C", "C", "C", "C", "C", "C", "C", "C", "C", "C", "C", "C", "C", "C", "C", "C", "C", "C", "C", "C", "C", "C", "C", "C", "C", "C", "C", "C", "C", "C", "C", "C", "C", "C", "C", "C", "C", "C", "Sc", "Pd", "Pd", "Sc", "Pd", "Pd", "Pd", "Pd", "Pd", "Pd", "Sc", "Sc", "Pd", "Pd", "Pd", "Pd", "Pd", "Pd", "Sc", "Sc"], "cartesian_positions_angstrom": [[-4.266, 3.292, -12.695], [-1.708, 1.976, -12.662], [-0.497, 4.474, -12.644], [-3.043, 5.741, -12.632], [-1.133, 6.568, -10.854], [1.334, 5.048, -10.66], [-2.222, 3.926, -10.539], [0.128, 2.392, -10.482], [-3.729, 3.764, -8.97], [0.81, 3.824, -8.857], [-0.91, 3.793, -8.821], [-1.716, 1.237, -8.82], [-0.795, 6.284, -8.772], [1.226, 2.504, -8.101], [-3.704, 2.539, -8.065], [-1.245, 2.523, -8.016], [1.155, 5.032, -7.989], [-1.166, 5.048, -7.977], [2.514, 5.02, -7.19], [-2.493, 5.063, -7.179], [0.005, 2.457, -7.12], [-2.489, 2.576, -7.09], [0.005, 5.027, -7.002], [-2.517, 6.298, -6.268], [0.004, 1.228, -6.244], [-2.51, 3.806, -6.24], [-0.001, 3.751, -6.199], [-2.513, 1.279, -6.188], [-3.769, 3.778, -5.348], [1.265, 3.763, -5.343], [-1.263, 6.306, -5.339], [-1.252, 1.254, -5.329], [-1.258, 3.773, -5.323], [-3.774, 5.034, -4.452], [-1.263, 5.039, -4.445], [1.261, 5.028, -4.448], [-3.781, 2.523, -4.451], [-1.256, 2.512, -4.439], [0.0, 5.036, -3.561], [-2.518, 2.518, -3.561], [-2.518, 5.036, -3.561], [0.0, 0.0, -3.561], [0.0, 2.518, -3.561], [0.0, 6.294, -2.67], [-2.518, 3.777, -2.67], [-2.518, 6.294, -2.67], [0.0, 1.259, -2.67], [0.0, 3.777, -2.67], [1.259, 3.777, -1.78], [-1.259, 1.259, -1.78], [-1.259, 3.777, -1.78], [-1.259, 6.294, -1.78], [-3.777, 3.777, -1.78], [1.259, 5.036, -0.89], [-1.259, 2.518, -0.89], [-1.259, 5.036, -0.89], [-3.777, 2.518, -0.89], [1.259, 2.518, -0.89], [-2.518, 5.036, 0.0], [0.0, 0.0, 0.0], [0.0, 2.518, 0.0], [0.0, 5.036, 0.0], [-2.518, 2.518, 0.0], [-2.518, 6.294, 0.89], [0.0, 1.259, 0.89], [0.0, 3.777, 0.89], [-2.518, 1.259, 0.89], [-2.518, 3.777, 0.89], [-1.259, 3.777, 1.78], [-1.259, 6.294, 1.78], [-3.777, 3.777, 1.78], [1.259, 3.777, 1.78], [-1.259, 1.259, 1.78], [-1.259, 5.036, 2.67], [-3.777, 2.518, 2.67], [1.259, 2.518, 2.67], [1.259, 5.036, 2.67], [-1.259, 2.518, 2.67], [0.0, 2.518, 3.561], [0.0, 5.036, 3.561], [-2.518, 2.518, 3.561], [-2.518, 5.036, 3.561], [0.0, 0.0, 3.561], [0.004, 1.26, 4.443], [0.002, 3.778, 4.453], [-2.51, 3.784, 4.447], [-0.005, 6.288, 4.45], [-2.522, 6.289, 4.455], [-3.774, 3.779, 5.329], [-1.255, 1.25, 5.328], [-1.246, 3.787, 5.341], [-1.274, 6.288, 5.344], [1.259, 3.778, 5.348], [-1.24, 2.518, 6.194], [-3.804, 2.519, 6.204], [-3.748, 5.033, 6.238], [1.231, 5.038, 6.241], [-1.258, 5.034, 6.275], [-2.531, 2.524, 7.006], [0.058, 2.504, 7.089], [2.448, 5.046, 7.118], [-0.01, 5.044, 7.185], [-2.496, 5.02, 7.182], [-2.508, 3.697, 7.985], [-2.526, 1.372, 7.996], [-0.0, 1.264, 8.018], [0.023, 3.709, 8.068], [-2.531, 6.335, 8.106], [-1.27, 3.333, 8.772], [-1.282, 1.735, 8.818], [-3.761, 3.437, 8.815], [-1.214, 6.756, 8.857], [1.243, 3.747, 8.973], [2.392, 4.936, 10.481], [-3.604, 4.75, 10.531], [0.023, 6.266, 10.664], [-0.917, 3.692, 10.836], [-1.791, 5.592, 12.626], [-3.052, 3.05, 12.644], [-0.515, 1.748, 12.663], [0.8, 4.303, 12.706], [0.105, 6.186, 14.644], [-3.665, 4.926, 14.641], [-1.176, 3.672, 14.611], [-2.376, 7.439, 14.702], [-1.769, 5.546, 16.639], [-0.523, 1.789, 16.625], [0.732, 4.289, 16.628], [-3.025, 3.042, 16.637], [0.11, 6.182, 18.625], [-3.666, 4.92, 18.62], [-1.146, 3.636, 18.652], [-2.414, 7.465, 18.559]]}, "structure_relaxed_in_r2scan": {"lattice_angstrom": [[2.518, 5.035, 0.0], [-5.035, 2.518, 0.0], [-0.135, -2.707, 33.178]], "species": ["Pd", "Pd", "Pd", "Pd", "Sc", "Pd", "Pd", "Sc", "C", "C", "C", "C", "C", "C", "C", "C", "C", "C", "C", "C", "C", "C", "C", "C", "C", "C", "C", "C", "C", "C", "C", "C", "C", "C", "C", "C", "C", "C", "C", "C", "C", "C", "C", "C", "C", "C", "C", "C", "C", "C", "C", "C", "C", "C", "C", "C", "C", "C", "C", "C", "C", "C", "C", "C", "C", "C", "C", "C", "C", "C", "C", "C", "C", "C", "C", "C", "C", "C", "C", "C", "C", "C", "C", "C", "C", "C", "C", "C", "C", "C", "C", "C", "C", "C", "C", "C", "C", "C", "C", "C", "C", "C", "C", "C", "C", "C", "C", "C", "C", "C", "C", "C", "C", "Sc", "Pd", "Pd", "Sc", "Pd", "Pd", "Pd", "Pd", "Pd", "Pd", "Sc", "Sc", "Pd", "Pd", "Pd", "Pd", "Pd", "Pd", "Sc", "Sc"], "cartesian_positions_angstrom": [[-4.186, 3.229, -12.623], [-1.63, 1.915, -12.642], [-0.426, 4.398, -12.633], [-2.991, 5.705, -12.616], [-1.05, 6.344, -10.915], [1.469, 5.067, -10.631], [-2.29, 3.824, -10.552], [0.173, 2.532, -10.589], [-3.712, 3.773, -8.963], [0.841, 3.821, -8.88], [-0.938, 3.78, -8.827], [-1.704, 1.243, -8.811], [-0.79, 6.285, -8.793], [1.216, 2.505, -8.1], [-3.711, 2.544, -8.082], [-1.254, 2.52, -8.014], [1.154, 5.032, -7.995], [-1.169, 5.039, -7.999], [2.511, 5.024, -7.2], [-2.49, 5.061, -7.193], [-0.003, 2.459, -7.12], [-2.498, 2.581, -7.1], [-0.002, 5.021, -7.017], [-2.512, 6.3, -6.28], [-0.001, 1.231, -6.25], [-2.511, 3.808, -6.239], [0.007, 3.75, -6.202], [-2.513, 1.277, -6.204], [-3.777, 3.779, -5.35], [1.273, 3.763, -5.343], [-1.258, 6.304, -5.344], [-1.253, 1.257, -5.334], [-1.253, 3.775, -5.328], [-3.776, 5.032, -4.452], [-1.26, 5.04, -4.451], [1.26, 5.031, -4.452], [-3.778, 2.519, -4.455], [-1.26, 2.514, -4.445], [0.0, 5.036, -3.561], [-2.518, 2.518, -3.561], [-2.518, 5.036, -3.561], [0.0, 0.0, -3.561], [0.0, 2.518, -3.561], [0.0, 6.294, -2.67], [-2.518, 3.777, -2.67], [-2.518, 6.294, -2.67], [0.0, 1.259, -2.67], [0.0, 3.777, -2.67], [1.259, 3.777, -1.78], [-1.259, 1.259, -1.78], [-1.259, 3.777, -1.78], [-1.259, 6.294, -1.78], [-3.777, 3.777, -1.78], [1.259, 5.036, -0.89], [-1.259, 2.518, -0.89], [-1.259, 5.036, -0.89], [-3.777, 2.518, -0.89], [1.259, 2.518, -0.89], [-2.518, 5.036, 0.0], [0.0, 0.0, 0.0], [0.0, 2.518, 0.0], [0.0, 5.036, 0.0], [-2.518, 2.518, 0.0], [-2.518, 6.294, 0.89], [0.0, 1.259, 0.89], [0.0, 3.777, 0.89], [-2.518, 1.259, 0.89], [-2.518, 3.777, 0.89], [-1.259, 3.777, 1.78], [-1.259, 6.294, 1.78], [-3.777, 3.777, 1.78], [1.259, 3.777, 1.78], [-1.259, 1.259, 1.78], [-1.259, 5.036, 2.67], [-3.777, 2.518, 2.67], [1.259, 2.518, 2.67], [1.259, 5.036, 2.67], [-1.259, 2.518, 2.67], [0.0, 2.518, 3.561], [0.0, 5.036, 3.561], [-2.518, 2.518, 3.561], [-2.518, 5.036, 3.561], [0.0, 0.0, 3.561], [-0.002, 1.262, 4.447], [0.004, 3.781, 4.454], [-2.51, 3.78, 4.45], [-0.004, 6.294, 4.454], [-2.518, 6.291, 4.452], [-3.772, 3.774, 5.329], [-1.26, 1.268, 5.334], [-1.244, 3.788, 5.343], [-1.27, 6.289, 5.347], [1.263, 3.778, 5.348], [-1.242, 2.528, 6.196], [-3.8, 2.519, 6.202], [-3.739, 5.035, 6.24], [1.24, 5.043, 6.244], [-1.249, 5.039, 6.28], [-2.529, 2.53, 7.01], [0.063, 2.514, 7.093], [2.465, 5.056, 7.122], [-0.002, 5.057, 7.192], [-2.486, 5.015, 7.194], [-2.51, 3.692, 7.994], [-2.524, 1.378, 7.989], [0.007, 1.274, 8.012], [0.032, 3.728, 8.075], [-2.53, 6.351, 8.094], [-1.262, 3.318, 8.788], [-1.276, 1.717, 8.805], [-3.768, 3.476, 8.826], [-1.214, 6.725, 8.878], [1.26, 3.73, 8.961], [2.55, 4.89, 10.588], [-3.707, 4.831, 10.549], [0.059, 6.125, 10.631], [-1.164, 3.615, 10.907], [-1.814, 5.553, 12.615], [-3.116, 2.99, 12.627], [-0.566, 1.678, 12.638], [0.747, 4.234, 12.628], [0.067, 6.127, 14.59], [-3.704, 4.877, 14.576], [-1.194, 3.612, 14.619], [-2.437, 7.393, 14.686], [-1.813, 5.496, 16.591], [-0.551, 1.737, 16.588], [0.697, 4.246, 16.587], [-3.062, 2.983, 16.589], [0.075, 6.14, 18.602], [-3.688, 4.869, 18.586], [-1.172, 3.615, 18.559], [-2.446, 7.398, 18.491]]}}], "notes_on_the_results": {"notes": ["the search could add or remove atoms at the chemical potentials given, as if from a reservoir, and the interface energy includes what that gained; had the two crystals been their only source, with pure elements left over, the same cells would give 4.85 J/m², or less if those elements reacted in turn"]}, "run_times": ["structure search with the learned potential PET-MAD (133 atoms): 583 s on 16 vCPUs (Intel Xeon).", "r²SCAN relaxation in our DFT code (133 atoms): 334 s on 16 vCPUs (Intel Xeon).", "r²SCAN single point in our DFT code (133 atoms): 403 s on 16 vCPUs (Intel Xeon)."]}